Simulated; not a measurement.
{"material": "amorphous Sn₆₆Mg₂₅Si₉ oxide", "nominal_atomic_percent": {"Mg": 9.09, "O": 63.64, "Si": 3.27, "Sn": 24.0}, "how_its_cells_were_made": "The learned potential PET-MAD-S 1.6 cooled 6 melts of about 100 atoms (starting temperature 3400 to 3500 K) at 74 to 78 K/ps, with its pressure corrected to DFT's, to 45% of their starting temperature, and then to 300 K in a few ps. VASP, in r²SCAN+rVV10 without spin, then relaxed each glass's atoms and volume at 0 K. Springs kept the hot anions from pairing. So fast a quench leaves more disorder than a real glass has, and the composition may really crystallise or unmix.", "cell": "Number 6 of 6. One cell's values scatter about the glass's.", "atoms_in_the_cell": {"Mg": 9, "O": 63, "Si": 4, "Sn": 23}, "structure": {"method": "A learned potential's quench, last relaxed in r²SCAN+rVV10 by our DFT code.", "cubic_cell_side_angstrom": 10.733, "positions_angstrom": {"Mg": [[9.44, 5.25, 6.91], [2.74, 5.19, 5.54], [10.72, 2.91, 5.51], [8.01, 7.85, 8.06], [5.04, 2.79, 10.21], [4.63, 2.99, 6.59], [1.12, 9.67, 9.63], [10.2, 7.45, 2.68], [9.68, 4.43, 10.43]], "O": [[3.4, 3.0, 2.73], [2.15, 5.51, 3.71], [1.54, 2.03, 1.38], [3.46, 4.71, 7.45], [8.08, 1.82, 7.15], [9.31, 6.16, 3.89], [5.56, 2.44, 8.3], [5.97, 4.86, 9.51], [6.07, 7.6, 8.16], [8.77, 0.71, 2.09], [0.97, 4.94, 6.64], [8.95, 0.29, 9.17], [2.95, 3.06, 9.68], [6.12, 10.41, 8.07], [7.72, 6.44, 6.3], [3.87, 9.33, 6.56], [4.58, 4.22, 4.95], [6.13, 9.93, 2.19], [7.86, 4.42, 0.59], [4.38, 8.1, 1.61], [6.35, 2.34, 2.79], [9.9, 8.84, 4.14], [9.1, 3.47, 2.92], [8.41, 8.26, 1.82], [9.16, 4.06, 5.44], [0.89, 5.18, 9.24], [5.43, 1.14, 5.52], [0.17, 2.63, 7.53], [0.72, 0.89, 9.79], [4.39, 1.22, 0.43], [8.77, 4.47, 8.59], [3.17, 10.53, 8.74], [3.9, 0.29, 2.99], [5.02, 6.1, 3.15], [9.78, 6.9, 0.09], [0.49, 0.19, 2.74], [2.81, 2.21, 6.91], [0.23, 4.87, 1.22], [7.58, 0.05, 4.46], [8.01, 8.73, 9.9], [3.4, 8.29, 4.11], [10.26, 9.53, 0.36], [9.63, 2.5, 0.3], [2.39, 10.12, 0.52], [1.09, 2.91, 3.92], [9.91, 7.17, 7.21], [2.8, 5.55, 1.08], [3.55, 7.29, 8.76], [4.47, 6.79, 6.03], [7.07, 4.73, 3.87], [6.1, 4.68, 6.91], [5.36, 4.15, 1.05], [5.46, 9.56, 10.34], [10.02, 1.02, 5.54], [2.01, 7.39, 6.15], [1.16, 7.79, 9.44], [6.93, 1.74, 10.64], [1.26, 7.59, 1.89], [8.19, 9.3, 6.62], [6.82, 7.73, 4.22], [2.06, 0.21, 4.98], [0.73, 10.21, 7.57], [6.49, 6.68, 0.67]], "Si": [[9.1, 8.36, 0.32], [6.44, 5.14, 0.33], [8.72, 4.61, 3.99], [3.42, 8.03, 5.66]], "Sn": [[4.91, 5.96, 8.12], [8.01, 2.55, 1.49], [5.09, 3.99, 3.03], [1.69, 4.08, 2.3], [9.57, 0.06, 3.88], [5.81, 0.61, 3.6], [4.62, 9.01, 8.56], [6.06, 5.91, 5.14], [4.26, 10.06, 1.19], [2.49, 0.24, 6.86], [10.51, 0.8, 0.87], [2.15, 1.28, 3.34], [6.37, 7.85, 2.25], [3.07, 6.95, 2.63], [1.06, 6.75, 7.76], [10.01, 0.87, 7.65], [7.05, 0.26, 6.42], [7.21, 3.44, 8.13], [2.57, 1.27, 10.43], [1.12, 6.43, 0.22], [8.67, 7.82, 5.26], [7.13, 10.65, 9.82], [1.84, 3.64, 8.11]]}}, "density": {"method": "The volume that VASP's r²SCAN+rVV10 gave after the learned potential's quench.", "known_error": "It was 4% from the measured density (root mean square) in 45 oxide glasses and dense films.", "g_per_cm3": 5.47}, "thermal_conductivity": {"method": "Calculated by the harmonic theory of Allen and Feldman, in r²SCAN+rVV10 without spin, by our plane-wave PAW DFT code. That relaxed the cell's atoms again at its volume, to 0.003 eV/Å, and found its force constants by perturbation theory, at 500 eV and Γ. They were interpolated to 4×4×4 wavevectors, with the long-ranged forces of the Born charges. A mode's diffusivity sums its couplings to the others by the heat flux, and we gave that sum's delta function a Gaussian's standard deviation of 1.2 meV, which is four spacings of the lower half of the modes. The modes have Bose–Einstein statistics, and the structure is frozen at every temperature. Anharmonicity, the long free paths of sound waves, any electrons' heat and a film's interfaces are left out.", "known_error": "It usually reads low, and it failed its check on films. For about 55 bulk oxide glasses at room temperature, it gave a median 0.8 of the measured value, and 0.65 to 1.1 for eight in ten. About a quarter of those were measured as diffusivities, which we multiplied by our own heat capacities. For 19 oxide and nitride films the median was 0.8 too, but that range was 0.5 to 1.6, and it predicted the changes between one laboratory's films no better than assuming none. In–Zn and In–Ga–Zn oxides read 0.45 to 0.75, and no oxide of Hf or Zr could be checked. Other temperatures are nearly unchecked, and the cold values can be much lower still, as Si₃N₄'s was at 100 K.", "at_300_k_w_per_m_k": 0.77, "along_x_y_and_z_at_300_k_w_per_m_k": [0.75, 0.748, 0.814], "by_temperature_w_per_m_k": {"100 K": 0.407, "150 K": 0.553, "200 K": 0.653, "250 K": 0.722, "300 K": 0.77, "400 K": 0.829, "500 K": 0.862, "600 K": 0.881}}, "dielectric_response": {"method": "Perturbation theory in r²SCAN+rVV10 by our DFT code, on a shifted 2×2×2 mesh, with the ions' part from the harmonic modes at Γ. One soft mode can dominate that part in a cell.", "known_error": "These weren't themselves checked against measurements. In 356 oxide cells both constants were a median 2% above those of a method in VASP, whose static constant erred by about 25% against measured oxides. That one was 1.6 to 1.8 times too high for five of nine films with much La or Zr, and only 0.4 to 0.6 of the four highest measured constants, those of Nb₂O₅, SrTa₂O₆, LaLuO₃ and a bismuth borate.", "electronic_dielectric_constant": 3.71, "static_dielectric_constant": 12.4, "mean_born_charges_e": {"Mg": 2.15, "O": -1.96, "Si": 3.32, "Sn": 3.95}}, "run_times": ["r²SCAN+rVV10 relaxation, perturbation theory with a field and Allen–Feldman sums in our DFT code (99 atoms): 507 s on 16 vCPUs (AMD EPYC)."]}